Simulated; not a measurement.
{"material": "Pm-3m LaMg(100) on P-62m TaN(11-20)", "family": "joints between two conductors", "design": {"substrate": "TaN", "film": "LaMg", "fit": 1}, "method": "One abrupt interface between two stoichiometric slabs in vacuum, at 0 K, with the film strained to the substrate. Indices are on the axes of each space group's standard setting. Each crystal was relaxed beforehand in r²SCAN+rVV10 in VASP. The learned potential PET-MAD ranked its faces and endings, and with D3 chose the arrangement, and but for magnetic metals and some other magnets set the film's thinning and inner displacements and each slab's far face, which DFT holds as they are. r²SCAN+rVV10 in our DFT code (PAW, 480 eV, dipole correction) relaxed up to 6 Å on each side of the interface, and the same atoms of each slab alone, for up to three pairs of endings. The values are those of the pair with the highest work of separation less the cost of its two cuts, which is the potential's less what the bare slabs gain in DFT. That pair's bare substrate is then looked up in a table, made once beforehand, of the slabs that this library's calculations relaxed for the same cut of that face. The lowest in the same cell and on the same k-mesh is taken, unless one on another mesh, or in a smaller cell that tiles this one, is clearly lower. Any with more paired anions is passed over. The table's slab is run as it stands, in this cell and on this k-mesh, and here it's 0.43 J/m² lower than the search's own. So the work of separation, the substrate's bare levels and the contact potential are that slab's. The bare film is the search's own, and may not be its lowest.", "check_against_measurements": {"summary": "The works were compared with published values for 30 pairs. The 6 pairs of solid elements, whose values rest on estimated surface energies, were 0.27 J/m² off (root mean square), but the 24 of a metal on a carbide, nitride or boride, mostly measured as liquid drops and then raised by 28% (the median by which the solid metals' calculated surface energies exceed their liquids' measured surface tensions), were 1.3 J/m² too high on average, and their differences hardly beat predicting none (1.15 against 1.26 J/m²). The work functions of 41 faces, nearly all of elements, were 0.31 eV off, and 0.11 eV too low on average. Works between other compounds, and the distance, are unchecked. About a fifth of the library was added after this comparison: most of its magnets, ordered alloys and semimetals, every crystal of over 24 atoms, and those with Pr, Nd or a noble gas.", "properties": {"work of separation": {"bar": "missed, with an error in a change of 1.18 J/m², against a bar of 0.45 and 1.44 for predicting no change", "least_change_taken_as_resolved": "1.45 J/m²"}, "contact potential": {"bar": "missed, with an error in a change of 0.41 eV, against a bar of 0.30 and 0.82 for predicting no change", "least_change_taken_as_resolved": "0.45 eV"}}}, "warnings": ["Nothing tests how far the two crystals would react in time, or whether this interface could be grown. Other faces, endings or oxygen contents can give very different values."], "caution": "Some of these results are doubtful; see the notes after them.", "substrate": {"formula": "TaN", "space_group": "P-62m", "lattice_lengths_A": [5.193, 5.193, 2.905], "face": "(11-20)", "cells_in_the_ending": 1, "outer_planes_before_relaxing": "N₂, N at 0.5 Å, Ta₃ at 1.0 Å, N₂ at 2.6 Å", "on_the_relaxed_bare_face": "each element's outermost atom lies at a depth of 0.0 Å for N and 0.6 Å for Ta", "bare_work_function_eV": 5.08}, "film": {"formula": "LaMg", "space_group": "Pm-3m", "lattice_lengths_A": [3.963, 3.963, 3.963], "face": "(100)", "cells_in_the_ending": 1, "outer_planes_before_relaxing": "La, Mg at 2.0 Å", "on_the_relaxed_bare_face": "each element's outermost atom lies at a depth of 0.0 Å for La and 1.8 Å for Mg", "note": "The lattice lengths are the unstrained crystal's, and the bare levels the strained film's.", "bare_work_function_eV": 2.52}, "fit": "5 cells of LaMg(100) on 3 of TaN(11-20), with [02-1] along [0001], in 78.4 Å² and 120 atoms; the film is strained by +1.5% and −1.7% in the plane and +0.1% along its normal", "values": {"work_of_separation_J_per_m2": 2.54, "shortest_distance_across_A": 2.29, "contact_potential_eV": -2.55}, "standard_errors": {}, "definitions": {"work_of_separation_J_per_m2": "The energy to part the interface into two relaxed slabs, with the film still strained.", "shortest_distance_across_A": "The shortest distance between an atom of the substrate and one of the film.", "contact_potential_eV": "The film's work function less the substrate's, on the bare faces that join."}, "search": ["the learned potential PET-MAD, with D3's dispersion, relaxed 32 placings of 2 pairs of endings, and has a work of separation of 3.06 J/m² for this one, against its own bare slabs", "TaN ends, before relaxing and in one cell of its face, in N₂, N at 0.5 Å, Ta₃ at 1.0 Å, N₂ at 2.6 Å", "LaMg ends, before relaxing and in one cell of its face, in La, Mg at 2.0 Å"], "other_endings": ["with LaMg ending in Mg, La at 2.0 Å, the search's own cells rank 0.48 J/m² behind in the same DFT, and that pair was taken no further"], "bonding": "shortest distance across 2.29 Å (La–N, the film's atom first); contacts within 1.17 times their covalent radii and 0.7 Å of both atoms' shortest: La–N 12.8 per nm² at 2.29–2.85 Å, La–Ta 3.8 per nm² at 3.06–3.26 Å", "structure": {"cell_A": [[8.715, 0.0, 0.0], [0.0, 8.994, 0.0], [0.0, 0.0, 38.4]], "symbols": "Ta Ta Ta N N N Ta Ta Ta N N N Ta Ta Ta N N N Ta Ta Ta N N N Ta Ta Ta N N N Ta Ta Ta N N N Ta Ta Ta N N N Ta Ta Ta N N N Ta Ta Ta N N N Ta Ta Ta N N N Ta Ta Ta N N N Ta Ta Ta N N N Ta Ta Ta N N N Ta Ta Ta N N N Ta Ta Ta N N N Mg La Mg La Mg La Mg La Mg La Mg La Mg La Mg La Mg La Mg La Mg La Mg La Mg La Mg La Mg La", "substrate_atoms": 90, "positions_from_the_learned_potential_A": [[0.0, 0.01, 7.45], [1.45, 6.02, 7.8], [1.45, 3.0, 7.81], [0.0, 4.51, 7.71], [8.71, 7.41, 8.64], [0.0, 1.61, 8.65], [8.71, 4.5, 10.08], [1.46, 1.49, 10.24], [1.45, 7.51, 10.24], [0.0, 0.0, 10.81], [0.0, 2.79, 11.19], [0.0, 6.21, 11.19], [0.0, 0.0, 12.81], [1.45, 6.0, 12.81], [1.45, 3.0, 12.81], [0.0, 4.5, 13.36], [0.0, 7.23, 13.83], [0.0, 1.77, 13.83], [0.0, 4.49, 15.42], [1.45, 1.5, 15.41], [1.44, 7.49, 15.41], [8.71, 0.0, 15.99], [0.02, 2.73, 16.43], [8.71, 6.24, 16.45], [8.69, 0.01, 18.04], [1.43, 6.06, 18.08], [1.48, 2.92, 18.05], [0.0, 4.47, 18.63], [8.68, 7.27, 19.09], [0.04, 1.76, 19.11], [2.91, 0.01, 7.45], [4.36, 6.02, 7.8], [4.36, 3.0, 7.81], [2.91, 4.51, 7.71], [2.9, 7.41, 8.64], [2.91, 1.61, 8.65], [2.9, 4.5, 10.08], [4.36, 1.49, 10.24], [4.36, 7.51, 10.24], [2.91, 0.0, 10.81], [2.91, 2.79, 11.19], [2.91, 6.21, 11.19], [2.9, 0.0, 12.81], [4.36, 6.0, 12.81], [4.36, 3.0, 12.81], [2.9, 4.5, 13.36], [2.9, 7.23, 13.83], [2.9, 1.77, 13.83], [2.9, 4.49, 15.41], [4.36, 1.5, 15.39], [4.36, 7.49, 15.4], [2.91, 8.99, 15.96], [2.9, 2.73, 16.43], [2.86, 6.26, 16.4], [2.95, 8.96, 17.99], [4.35, 6.02, 17.9], [4.35, 2.99, 17.99], [2.88, 4.52, 18.67], [2.88, 7.25, 19.06], [2.99, 1.69, 19.07], [5.81, 0.01, 7.45], [7.26, 6.02, 7.8], [7.26, 3.0, 7.81], [5.81, 4.51, 7.71], [5.81, 7.41, 8.64], [5.81, 1.61, 8.65], [5.81, 4.5, 10.08], [7.26, 1.49, 10.24], [7.26, 7.51, 10.24], [5.81, 0.0, 10.81], [5.81, 2.79, 11.19], [5.81, 6.21, 11.19], [5.81, 0.0, 12.81], [7.26, 6.0, 12.81], [7.26, 3.0, 12.81], [5.81, 4.5, 13.36], [5.81, 7.23, 13.83], [5.81, 1.77, 13.83], [5.81, 4.49, 15.4], [7.26, 1.5, 15.41], [7.27, 7.49, 15.41], [5.81, 8.99, 15.98], [5.8, 2.73, 16.4], [5.84, 6.25, 16.39], [5.81, 8.92, 18.02], [7.23, 5.97, 18.04], [7.26, 2.92, 18.0], [5.76, 4.46, 18.68], [5.76, 7.16, 19.06], [5.82, 1.69, 18.91], [0.86, 6.53, 30.95], [1.73, 0.23, 28.97], [0.86, 6.53, 26.98], [1.72, 0.25, 24.99], [1.0, 6.43, 23.07], [1.63, 0.26, 20.74], [2.61, 2.93, 30.95], [3.47, 5.63, 28.97], [2.6, 2.93, 26.98], [3.51, 5.61, 25.05], [2.5, 3.01, 23.07], [3.72, 5.63, 20.75], [6.09, 4.73, 30.95], [6.96, 7.43, 28.97], [6.09, 4.73, 26.98], [6.98, 7.45, 25.03], [6.13, 4.71, 23.09], [7.12, 7.5, 20.99], [7.84, 1.13, 30.95], [8.7, 3.83, 28.97], [7.83, 1.13, 26.98], [8.68, 3.84, 25.08], [7.81, 1.22, 23.09], [8.63, 3.8, 20.9], [4.35, 8.32, 30.95], [5.22, 2.03, 28.97], [4.34, 8.33, 26.98], [5.18, 2.01, 25.03], [4.3, 8.27, 23.06], [5.01, 1.96, 21.02]], "relaxed_positions_A": [[0.0, 0.01, 7.45], [1.45, 6.02, 7.8], [1.45, 3.0, 7.81], [0.0, 4.51, 7.71], [8.71, 7.41, 8.64], [0.0, 1.61, 8.65], [8.71, 4.5, 10.08], [1.46, 1.49, 10.24], [1.45, 7.51, 10.24], [0.0, 0.0, 10.81], [0.0, 2.79, 11.19], [0.0, 6.21, 11.19], [0.0, 0.0, 12.81], [1.45, 6.0, 12.81], [1.45, 3.0, 12.81], [0.0, 4.5, 13.36], [0.0, 7.23, 13.83], [0.0, 1.77, 13.83], [0.0, 4.49, 15.41], [1.45, 1.5, 15.41], [1.45, 7.49, 15.4], [8.72, -0.0, 15.96], [0.02, 2.72, 16.43], [8.71, 6.25, 16.42], [8.7, 0.01, 18.0], [1.43, 6.03, 18.04], [1.48, 2.96, 18.04], [0.0, 4.48, 18.64], [8.67, 7.24, 19.02], [0.03, 1.81, 19.08], [2.91, 0.01, 7.45], [4.36, 6.02, 7.8], [4.36, 3.0, 7.81], [2.91, 4.51, 7.71], [2.9, 7.41, 8.64], [2.91, 1.61, 8.65], [2.9, 4.5, 10.08], [4.36, 1.49, 10.24], [4.36, 7.51, 10.24], [2.91, 0.0, 10.81], [2.91, 2.79, 11.19], [2.91, 6.21, 11.19], [2.9, 0.0, 12.81], [4.36, 6.0, 12.81], [4.36, 3.0, 12.81], [2.9, 4.5, 13.36], [2.9, 7.23, 13.83], [2.9, 1.77, 13.83], [2.9, 4.5, 15.4], [4.36, 1.5, 15.4], [4.36, 7.49, 15.39], [2.91, 8.99, 15.94], [2.9, 2.73, 16.42], [2.88, 6.27, 16.4], [2.92, 8.98, 17.98], [4.36, 6.02, 17.93], [4.36, 2.99, 17.97], [2.92, 4.54, 18.64], [2.87, 7.23, 19.0], [2.97, 1.75, 19.03], [5.81, 0.01, 7.45], [7.26, 6.02, 7.8], [7.26, 3.0, 7.81], [5.81, 4.51, 7.71], [5.81, 7.41, 8.64], [5.81, 1.61, 8.65], [5.81, 4.5, 10.08], [7.26, 1.49, 10.24], [7.26, 7.51, 10.24], [5.81, 0.0, 10.81], [5.81, 2.79, 11.19], [5.81, 6.21, 11.19], [5.81, 0.0, 12.81], [7.26, 6.0, 12.81], [7.26, 3.0, 12.81], [5.81, 4.5, 13.36], [5.81, 7.23, 13.83], [5.81, 1.77, 13.83], [5.82, 4.49, 15.4], [7.27, 1.5, 15.4], [7.27, 7.49, 15.41], [5.81, 8.99, 15.96], [5.81, 2.72, 16.4], [5.83, 6.26, 16.39], [5.81, 8.96, 18.0], [7.25, 5.99, 18.01], [7.26, 2.94, 18.0], [5.79, 4.46, 18.6], [5.77, 7.15, 19.02], [5.82, 1.74, 18.94], [0.79, 6.65, 30.94], [1.66, 0.36, 28.96], [0.79, 6.65, 26.97], [1.66, 0.37, 24.95], [0.93, 6.6, 23.12], [1.57, 0.51, 20.81], [2.54, 3.05, 30.94], [3.4, 5.75, 28.96], [2.53, 3.06, 26.97], [3.44, 5.76, 25.08], [2.47, 3.16, 23.11], [3.58, 5.86, 20.88], [6.02, 4.85, 30.94], [6.89, 7.55, 28.96], [6.02, 4.86, 26.97], [6.92, 7.53, 25.01], [6.01, 4.86, 23.12], [7.13, 7.56, 20.95], [7.77, 1.25, 30.94], [8.63, 3.95, 28.96], [7.76, 1.26, 26.97], [8.6, 3.96, 25.04], [7.72, 1.28, 23.14], [8.53, 3.9, 20.97], [4.28, 8.45, 30.94], [5.15, 2.16, 28.96], [4.28, 8.45, 26.97], [5.12, 2.16, 25.0], [4.28, 8.4, 23.11], [4.97, 2.06, 21.04]], "largest_force_eV_per_A": 0.074}, "notes_on_the_results": {"warnings": ["Alone, the slab of TaN has rearranged, moving an atom of Ta by 1.5 Å. Its bare levels are that slab's, and the work is measured against it.", "The method joins the film to the table's slab again only where under 0.5 J/m² of work is left, so this joined cell is the search's own, and may not be the lowest. A lower one would have a higher work, and could have another line-up and dipole.", "The comparison with measurements had each search's own bare slabs and joined cell, so it doesn't test a work that is found this way."]}, "run_times": ["structure search with the learned potential PET-MAD and D3 (120 atoms): 200 s on 16 vCPUs (AMD EPYC).", "r²SCAN+rVV10 relaxation of a slab in our DFT code, 3 runs (90 to 120 atoms): 185 to 602 s each on 16 vCPUs (AMD EPYC, Intel Xeon).", "r²SCAN+rVV10 single point of a slab in our DFT code, 2 runs (90 to 120 atoms): 59 to 373 s each on 16 vCPUs (Intel Xeon).", "r²SCAN+rVV10 relaxation of a slab in our DFT code, 2 runs (30 atoms): 86 to 108 s each on 16 vCPUs (Intel Xeon).", "r²SCAN+rVV10 single point of a slab in our DFT code, 3 runs (30 to 120 atoms): 74 to 1,005 s each on 16 vCPUs (Intel Xeon).", "r²SCAN+rVV10 single point of the table's slab in our DFT code (90 atoms): 218 s on 16 vCPUs (Intel Xeon)."]}